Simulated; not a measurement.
{"formula": "NiTi2S4", "space_group": "C2/m", "property": "Raman spectrum", "method": {"name": "harmonic modes at Γ, from force constants by displacements in r²SCAN", "program": "The DFT code, with our own scripts for the modes and their symmetries", "known_error": "In our tests on 8 metals, half of 23 measured Raman lines were met within 2.1%, but three were 13 to 15% off."}, "notes": ["Only a few kinds of bond are examined in naming a mode's motion, so it may also stretch others.", "The lines' areas aren't calculated.", "Scattering by magnons is left out.", "The k-points can move a metal's low modes far: in our tests a denser mesh raised one by half in one metal, and made a large imaginary one real in another.", "The remaining notes are on the crystal's structure and ground state.", "The crystal lies 8 meV per atom above another structure of this formula, one built by analogy with a form of NiZr₂S₄, in space group Cm.", "A real form can lie above another if it is made at high pressure or temperature. DFT can also misrank two forms, as r²SCAN puts rutile above anatase, and hcp Co above bcc.", "Without a U, r²SCAN can turn an insulating sulfide or selenide with moments into a metal, as r²SCAN did GaV₄S₈ in our tests, though most such metals had no gap in HSE06 either.", "r²SCAN can give a metal moments that are too large, or that the real one lacks, and can choose the wrong order."], "caution": "Some of these results are doubtful; see the notes after them.", "structure": {"cell": {"a": 12.758, "b": 3.412, "c": 5.901, "beta": 117.48}, "sites": [["Ni", "2a", 0, 0, 0], ["Ti", "4i", 0.2575, 0, 0.2642], ["S", "4i", 0.1201, 0, 0.447], ["S", "4i", 0.3757, 0, 0.0382]], "relaxed_in": "r²SCAN", "starting_structure": "a calculated one from the Materials Project"}, "values": {"lines_allowed_by_symmetry": 9, "strongest_line_cm-1": null, "strongest_line_percent_of_area": null, "strongest_line_efficiency_1e-9_per_cm_per_sr": null, "total_efficiency_1e-9_per_cm_per_sr": null, "lines": [{"frequency_cm-1": 152, "symmetry": "Bg", "kinetic_energy_and_motion": "Ti 83%, S 17%"}, {"frequency_cm-1": 166, "symmetry": "Ag", "kinetic_energy_and_motion": "Ti 65%, S 35%"}, {"frequency_cm-1": 198, "symmetry": "Ag", "kinetic_energy_and_motion": "Ti 68%, S 32%"}, {"frequency_cm-1": 236, "symmetry": "Bg", "kinetic_energy_and_motion": "S 94%; stretches Ti–S and Ni–S"}, {"frequency_cm-1": 258, "symmetry": "Ag", "kinetic_energy_and_motion": "S 94%"}, {"frequency_cm-1": 269, "symmetry": "Bg", "kinetic_energy_and_motion": "S 88%; stretches Ti–S"}, {"frequency_cm-1": 306, "symmetry": "Ag", "kinetic_energy_and_motion": "S 75%, Ti 25%; stretches Ti–S"}, {"frequency_cm-1": 340, "symmetry": "Ag", "kinetic_energy_and_motion": "S 70%, Ti 30%; stretches Ti–S"}, {"frequency_cm-1": 376, "symmetry": "Ag", "kinetic_energy_and_motion": "S 94%"}], "optical_modes_by_where_symmetry_allows_them": {"Raman": "6Ag + 3Bg", "infrared": "3Au + 6Bu"}}, "ground_state": {"method": "r²SCAN", "program": "dft", "energy_above_hull_meV_per_atom": 8, "magnetic_order": "ferrimagnetic"}, "notes_on_the_results": {"notes": ["In r²SCAN the crystal has no gap, so any laser would be in resonance.", "A separate calculation of its harmonic spectrum, by frozen waves, found no imaginary mode at its own wavevectors."]}, "run_times": {"this_property": ["r²SCAN finite-difference Γ-point phonons with their ground state (7 atoms, 972 k-points, spin-polarised): 12 min on 16 vCPUs (AMD EPYC)."]}}